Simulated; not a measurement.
{"material": "NiIn with Sn on 2 of 12 In sites", "family": "alloyed compounds of solder joints and wire bonds", "design": {"compound": "NiIn", "pad_additive": "none", "pad_percent": 20, "solder_additive": "Sn", "solder_percent": 20}, "formula": "Ni6In5Sn", "started_from": "a structure of the plain compound from a list of calculated crystals, which a learned potential may have relaxed", "space_group_of_that_start": "P6/mmm", "method": "r²SCAN, at 0 K, with the cell and atoms relaxed and without spin–orbit coupling", "check_against_measurements": {"summary": "For plain compounds the change of volume passed its check against diffraction, where differences between two missed by 1.6 percentage points (root mean square, 106 crystals), or 2.1 for those of Fe and Co (19). So did an additive's effect on it in alloys without Fe or Co, missing by 0.8 in 10 series. The heat was compared with calorimetry on 52 crystals, and on 11 additions, whose effects it missed by 3.7 kJ for each mole of atoms, against a bar of 2.5, and the energy above rivals is unchecked.", "properties": {"change of volume": {"bar": "missed, with an error in an additive's effect of 1.01 percentage points in alloys with Fe or Co, the only ones that missed, against a bar of 1 and 1.7 for predicting no change", "least_change_taken_as_resolved": "2.2 percentage points"}, "heat of reaction": {"bar": "missed, with an error in a change of 11 kJ for each mole of atoms, against a bar of 8 and 27 for predicting no change", "least_change_taken_as_resolved": "11.1 kJ/mol of atoms"}}}, "warnings": "The compound is in the lowest of the ordered structures that were tried, which isn't always the one that is known, and it may form only when hot or under pressure. Most measured compounds of Cu, Ni, Fe and Co give out more heat than is calculated, so a positive heat needn't mean that one doesn't form. The rivals are the elements and a list of binary compounds, calculated in the same way, with no solid solutions or ternary compounds. Phonons aren't tested.", "volume_change_on_forming_from_the_solid_elements_percent": -8.09, "heat_of_formation_kJ_per_mole_of_atoms": -23.64, "energy_above_its_rivals_kJ_per_mole_of_atoms": -1.29, "rivals_lowest_mixture_by_shares_of_the_atoms": {"Ni2In3": 0.208, "Ni3Sn2": 0.208, "NiIn": 0.583}, "largest_move_of_an_atom_on_relaxing_angstrom": 0.04, "largest_strain_of_the_cells_shape_percent": 0.5, "passes_the_test_of_stability": true, "test_of_stability": "On relaxing, no atom moves by over 0.6 Å and the cell's shape strains by at most 12%. The crystal also lies at most 5 kJ for each mole of atoms above its rivals, or, if the compound without additives already lies above its own rivals, at most 5 kJ more than that.", "volume_cubic_angstrom_per_atom": 17.006, "density_g_per_cm3": 8.503, "structure_before_relaxing": {"cell_angstrom": [[-2.6078, 4.3295, 4.5169], [2.6078, -4.3295, 4.5169], [2.6078, 4.3295, -4.5169]], "symbols": ["In", "In", "In", "Ni", "Ni", "Ni", "In", "Sn", "In", "Ni", "Ni", "Ni"], "fractional_positions": [[0.83333, 0.33333, 0.5], [0.66667, 0.66667, -0.0], [0.75, -0.0, 0.75], [0.75, 0.5, 0.25], [-0.0, -0.0, 0.5], [-0.0, 0.5, 0.0], [0.33333, 0.33333, -0.0], [0.16667, 0.66667, 0.5], [0.25, -0.0, 0.25], [0.25, 0.5, 0.75], [0.5, -0.0, -0.0], [0.5, 0.5, 0.5]]}, "structure_after_relaxing": {"cell_angstrom": [[-2.6158, 4.3074, 4.5279], [2.6158, -4.3074, 4.5279], [2.6158, 4.3074, -4.5279]], "symbols": ["In", "In", "In", "Ni", "Ni", "Ni", "In", "Sn", "In", "Ni", "Ni", "Ni"], "fractional_positions": [[0.82924, 0.32924, 0.5], [0.66775, 0.66775, -0.0], [0.7496, -6e-05, 0.74967], [0.75336, 0.50041, 0.25295], [0.00241, -0.00092, 0.50203], [0.00241, 0.50038, 0.00334], [0.33742, 0.33742, -0.0], [0.16598, 0.66598, 0.5], [0.25027, -6e-05, 0.25033], [0.24746, 0.50041, 0.74705], [0.49704, -0.00092, -0.00334], [0.49704, 0.50038, 0.49797]]}, "additives_sites": "One ordered arrangement, the lowest that the learned potential PET-MAD found on relaxing candidates. It also gave the starting volume.", "unused_percentage": "Where the design's additive is \"none\", nothing is added, and the percentage beside it has no effect.", "run_times": ["search of arrangements with the learned potential PET-MAD (24 atoms): 44 s on 16 vCPUs (AMD EPYC).", "r²SCAN relaxation of the cell, 2 runs (12 atoms): 371 to 850 s each on 16 vCPUs (Intel Xeon).", "r²SCAN bands in the DFT code (12 atoms): 148 s on 16 vCPUs (Intel Xeon)."]}